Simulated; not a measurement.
{"formula": "C9H13Cl2CoNS2", "space_group": "P-1", "property": "relaxed structure and formation energy", "method": {"name": "r²SCAN+rVV10", "program": "dft", "known_error": "On molecular and organic crystals with hydrogen in our tests, none with a Hubbard U, it put 14 formation energies 0.1 eV per atom below their measured enthalpies, and made volumes 5% too small, on average. Its competing phases and elements may have used any of our builds. Put on one zero, their energies agreed within 0.13 meV per atom in nine of ten, but about one magnetic run in fifty ended in another state."}, "notes": ["DFT took every step of the relaxation. No distortion of lower symmetry was looked for, except any that an order of spins or orbitals brings, so the crystal may be unstable against one.", "The hull is built from a list of measured and predicted phases of these elements, in the same method. Most of those were relaxed by a learned potential and then loosely by DFT, which in a few left the potential's cell as it was.", "In our tests the cohesive energies of 22 transition metals missed by 0.4 eV per atom on average, and a compound carries its elements' errors in proportion.", "The formation energy leaves out zero-point energy, which matters with so much hydrogen.", "The cohesive energy is relative to free atoms, and not to free molecules.", "An organic compound can lie far above the hull and still keep, since its bonds change only over high barriers.", "The groups are judged by their atoms' distances, and leave out bonds to metals.", "A label such as H1 counts that element's sites, in the structure's order.", "Our list of phases has no other structure of this formula, so none was compared.", "Without a U, the gap in r²SCAN+rVV10 of a compound with moments on an open d shell can be several times too narrow.", "r²SCAN+rVV10 can choose the wrong magnetic order, or give one to a crystal that really has none."], "caution": "Some of these results are doubtful; see the notes after them.", "structure": {"cell": {"a": 7.387, "b": 8.49, "c": 10.453, "alpha": 80.78, "beta": 83.24, "gamma": 69.13}, "sites": [["N", "2i", 0.04, 0.3161, 0.2376], ["H", "2i", 0.0781, 0.2619, 0.7683], ["H", "2i", 0.116, 0.5275, 0.525], ["H", "2i", 0.1729, 0.692, 0.0476], ["H", "2i", 0.1915, 0.0944, 0.0276], ["H", "2i", 0.2994, 0.3782, 0.6193], ["H", "2i", 0.3445, 0.3953, -0.0073], ["H", "2i", 0.4201, 0.0943, 0.0648], ["H", "2i", 0.4205, 0.5801, 0.8025], ["H", "2i", 0.4216, 0.0826, 0.3521], ["H", "2i", 0.403, 0.0799, 0.7302], ["H", "2i", 0.4134, 0.3549, 0.3096], ["H", "2i", 0.4234, 0.5614, 0.3086], ["H", "2i", 0.4626, 0.8685, 0.4151], ["Co", "2i", 0.0418, 0.8888, 0.6665], ["C", "2i", 0.0054, 0.3879, 0.7965], ["C", "2i", 0.0491, 0.5263, 0.7296], ["C", "2i", 0.137, 0.5856, 0.1017], ["C", "2i", 0.1776, 0.2895, 0.1396], ["C", "2i", 0.1923, 0.5061, 0.6131], ["C", "2i", 0.2307, 0.4222, 0.0702], ["C", "2i", 0.2707, 0.113, 0.1029], ["C", "2i", 0.4581, 0.9553, 0.326], ["C", "2i", 0.4916, 0.5699, 0.7053], ["S", "2i", 0.2714, 0.9454, 0.234], ["S", "2i", 0.3154, 0.6592, 0.5845], ["Cl", "2i", 0.0976, 0.1315, 0.5369], ["Cl", "2i", 0.185, 0.9097, 0.8503]], "relaxed_in": "r²SCAN+rVV10", "before_relaxation": {"source": "a measured one from the Crystallography Open Database", "space_group": "P-1", "cell": {"a": 7.598, "b": 8.48, "c": 10.573, "alpha": 80.61, "beta": 83.4, "gamma": 69.81}, "sites": [["N", "2i", 0.0428, 0.3133, 0.2394], ["H", "2i", 0.0679, 0.2794, 0.7715], ["H", "2i", 0.1165, 0.5222, 0.5356], ["H", "2i", 0.1641, 0.6813, 0.0594], ["H", "2i", 0.1936, 0.1037, 0.0346], ["H", "2i", 0.2769, 0.3941, 0.6237], ["H", "2i", 0.3203, 0.4062, 0.0063], ["H", "2i", 0.3941, 0.1015, 0.0683], ["H", "2i", 0.4082, 0.5759, 0.7936], ["H", "2i", 0.4171, 0.0713, 0.3487], ["H", "2i", 0.4284, 0.0625, 0.7321], ["H", "2i", 0.4395, 0.3615, 0.2983], ["H", "2i", 0.4509, 0.5456, 0.3021], ["H", "2i", 0.4738, 0.8728, 0.3986], ["Co", "2i", 0.0367, 0.8936, 0.666], ["C", "2i", 0.0032, 0.3895, 0.7945], ["C", "2i", 0.0447, 0.5285, 0.7282], ["C", "2i", 0.1331, 0.5876, 0.1057], ["C", "2i", 0.1751, 0.2907, 0.1416], ["C", "2i", 0.1842, 0.51, 0.6131], ["C", "2i", 0.2246, 0.425, 0.0739], ["C", "2i", 0.2642, 0.1148, 0.1038], ["C", "2i", 0.4545, 0.9582, 0.3223], ["C", "2i", 0.4758, 0.5722, 0.7088], ["S", "2i", 0.2719, 0.9451, 0.2331], ["S", "2i", 0.3097, 0.6602, 0.5863], ["Cl", "2i", 0.1021, 0.1296, 0.5335], ["Cl", "2i", 0.1772, 0.915, 0.8476]]}}, "values": {"formation_energy_eV_per_atom": -0.199, "energy_above_hull_meV_per_atom": 144, "cohesive_energy_eV_per_atom": 4.43, "band_gap_eV": 1.52, "gap_is_direct": false, "least_direct_gap_eV": 1.53, "density_g_per_cm3": 1.81, "volume_Å3_per_atom": 10.77, "magnetic_order": "antiferromagnetic", "kind_of_order_is_decided_in_this_method": true, "net_moment_μB_per_formula_unit": 0.0, "covalent_groups_of_non_metals_per_formula_unit": {"C9H13NS2": 1}, "dimensions_of_bonding": 0, "is_polar": false, "nearest_neighbours_Å": {"H–C": 1.08, "N–C": 1.34, "C–S": 1.8, "N–Co": 2.11, "Co–Cl": 2.36}, "neighbours": {"N": "2 C at 1.34 Å (120° apart) and 1 Co at 2.11 Å", "H1, H2, H3, H4, H5, H6, H7, H8, H9, H10, H11, H12 and H13": "1 C at 1.08 to 1.10 Å", "Co": "1 N at 2.11 Å, 3 Cl (1 at 2.36, 1 at 2.41 and 1 at 2.52 Å) and 2 S at 2.44 and 2.45 Å [CoNCl₃S₂ octahedron, angles 81 to 100°]", "C1, C3 and C6": "1 H at 1.08 to 1.09 Å and 2 C at 1.39 Å (C–C–C 119°)", "C2 and C4": "1 N at 1.34 Å and 2 C at 1.39 to 1.50 Å", "C5 and C7": "2 H at 1.09 to 1.10 Å (108 to 109° apart), 1 C at 1.50 Å and 1 S at 1.81 Å (C–C–S 114°)", "C8 and C9": "3 H at 1.09 Å and 1 S at 1.80 Å", "S1 and S2": "2 C at 1.80 to 1.81 Å (99 to 100° apart) and 1 Co at 2.44 to 2.45 Å", "Cl1": "2 Co at 2.41 and 2.52 Å (97° apart)", "Cl2": "1 Co at 2.36 Å"}, "shortest_distances_of_other_pairs_Å": {"Co–Co": 3.69}, "lowest_mixture_of_other_formulas": [{"formula": "CH4", "space_group": "I-43m", "share_of_atoms": 0.357, "formation_energy_eV_per_atom": -0.258, "structure_is_from": "the Materials Project"}, {"formula": "C", "share_of_atoms": 0.25}, {"formula": "NH4(HCl)3Cl", "space_group": "R3c", "share_of_atoms": 0.143, "formation_energy_eV_per_atom": -0.674, "structure_is_by_analogy": true}, {"formula": "NH4Cl", "space_group": "P-43m", "share_of_atoms": 0.143, "formation_energy_eV_per_atom": -0.706, "structure_is_from": "the Materials Project"}, {"formula": "CoS2", "space_group": "Pa-3", "share_of_atoms": 0.107, "formation_energy_eV_per_atom": -0.504, "structure_is_from": "the Materials Project"}], "energy_above_that_mixture_meV_per_atom": 144}, "measured": ["Measured at 173 K: a = 7.598 Å, b = 8.480 Å, c = 10.573 Å, α = 80.61°, β = 83.40° and γ = 69.81° (Soobramoney et al., Dalton transactions, 2014; COD 7032176). The relaxed volume is 4.2% smaller. In the measured cell, the relaxed fractional coordinates put every atom but H within 0.12 Å of its measured place, and every H within 0.24 Å. A measured place of H is often rough, above all where it was found with X-rays, which hardly see H and put it too near the atom that it is bonded to."], "notes_on_the_results": {"notes": ["Some of its opposed spins lie within one molecule or ion, so they may only be paired there, with no long-range order.", "Through its 1 N, 2 S and 3 Cl, Co shares an edge with 1 Co. That count leaves out C.", "The strongest bonds, judged by their lengths, form separate Co₂C₁₈N₂H₂₆S₄Cl₄ groups, and the shortest contact between those is H–H at 2.07 Å. Between atoms other than H it is C–C at 3.32 Å.", "Started from a learned potential's guess instead, DFT ends with 26 of the 56 atoms over 0.15 Å from the places that are given, by up to 0.34 Å for H, in a cell that is strained by up to 4%, and with other spins. That is 114 meV higher for all 56 atoms together, though on another k-mesh.", "The formation energy is relative to N₂ molecules, H₂ molecules, ferromagnetic fcc Co (lower in r²SCAN+rVV10 than its usual form), graphite, orthorhombic S₈ and Cl₂ molecules.", "The band gap is indirect, from the zone-boundary point k = (0, 0.5, 0.5) to the zone-boundary point k = (0, 0, 0.5). The least direct gap lies at a point near k = (−0.08, 0.19, 0.5). Here k is in the reciprocal axes of the conventional cell."]}, "run_times": {"relaxation_and_ground_state": ["The learned potential PET-OMat, first guess at the structure, which DFT may not use (56 atoms): 32 s on 4 vCPUs (AMD EPYC).", "r²SCAN+rVV10 single point, 66 runs: from 6 s (56 atoms, 12 k-points, light settings) to 36 s (112 atoms, 9 k-points, spin-polarised, light settings) on 16 vCPUs, summing to 22 min.", "r²SCAN+rVV10 relaxation, 8 runs (spin-polarised): from 27 s (56 atoms, 40 k-points, 2 steps) to 3.2 min (56 atoms, 60 k-points, 6 steps) on 16 vCPUs, summing to 11 min.", "r²SCAN+rVV10 single point with band energies, 2 runs (56 atoms, 60 k-points, spin-polarised): 3.4 min (bands at 96 k-points) and 3.9 min (bands at 61 k-points) on 16 vCPUs.", "Together these used 11 vCPU-hours."]}}